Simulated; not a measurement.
{"formula": "Ce3(BO3)2Cl3", "space_group": "P6_3/m", "property": "relaxed structure and formation energy", "method": {"name": "r²SCAN+U (U = 1 eV on Ce)", "program": "dft", "known_error": "On oxides and halides of Ce and uranium in our tests, it missed measured formation enthalpies by 0.04 eV per atom on average."}, "notes": ["A learned potential took the relaxation's first steps, and DFT finished it. No distortion of lower symmetry was looked for, except any that an order of spins or orbitals brings, so the crystal may be unstable against one.", "The hull is built from a list of measured and predicted phases of these elements, in the same method. Most of those were relaxed by a learned potential and then loosely by DFT, which in a few left the potential's cell as it was.", "The energies of the metals with a U, and of O₂, F₂ and Cl₂, each have a shift that is fitted to measured formation enthalpies.", "Our list of phases has no other structure of this formula, so none was compared.", "In our tests on UO₂, CeO₂ and CeF₃, the gap in r²SCAN+U was about 1 to 3 eV too narrow (against the measured gaps in Chen and Kaltsoyannis, J. Phys. Chem. C 126, 11426, 2022; Lukens et al., Chemical Science, 2023; and Itoh et al., Journal of Luminescence, 2009).", "r²SCAN+U can choose the wrong magnetic order, or give one to a crystal that really has none."], "caution": "Some of these results are doubtful; see the notes after them.", "values": {"formation_energy_eV_per_atom": -3.216, "energy_above_hull_meV_per_atom": 8, "band_gap_eV": 1.91, "gap_is_direct": true, "least_direct_gap_eV": 1.91, "density_g_per_cm3": 4.98, "volume_Å3_per_atom": 15.36, "magnetic_order": "ferromagnetic", "kind_of_order_is_decided_in_this_method": false, "net_moment_μB_per_formula_unit": 3.0, "dimensions_of_bonding": 3, "is_polar": false, "nearest_neighbours_Å": {"B–O": 1.37, "Ce–O": 2.43, "Ce–Cl": 2.9}, "neighbours": {"Ce": "6 O (2 at 2.43, 2 at 2.44 and 2 at 2.94 Å) and 4 Cl (1 at 2.90, 1 at 3.00 and 2 at 3.18 Å) [1 more Cl at 3.89 Å]", "B": "3 O at 1.37 Å", "O": "1 B at 1.37 Å and 3 Ce (1 at 2.43, 1 at 2.44 and 1 at 2.94 Å)", "Cl": "4 Ce (1 at 2.90, 1 at 3.00 and 2 at 3.18 Å)"}, "shortest_distances_of_other_pairs_Å": {"Ce–B": 3.02, "Ce–Ce": 3.94}, "lowest_mixture_of_other_formulas": [{"formula": "CeB2O4Cl", "space_group": "P-1", "share_of_atoms": 0.571, "formation_energy_eV_per_atom": -3.008, "structure_is_from": "the Materials Project"}, {"formula": "CeOCl", "space_group": "P4/nmm", "share_of_atoms": 0.429, "formation_energy_eV_per_atom": -3.513, "structure_is_from": "the Materials Project"}], "energy_above_that_mixture_meV_per_atom": 8}, "measured": ["Measured at an unlisted temperature: a = 9.201 Å and c = 5.808 Å (Nikelski and Schleid, Zeitschrift für anorganische und allgemeine Chemie, 2003; COD 1510977). The relaxed volume is 1.0% larger. In the measured cell, the relaxed fractional coordinates put every atom within 0.04 Å of its measured place.", "Measured: volume 15.21 Å³/atom (diffraction)."], "structure": {"cell": {"a": 9.243, "c": 5.812}, "sites": [["Ce", "6h", 0.0494, 0.3871, 0.25], ["B", "4f", "1/3", "2/3", 0.5142], ["O", "12i", 0.1707, 0.6314, 0.0007], ["Cl", "6h", 0.2411, 0.2045, 0.25]], "relaxed_in": "r²SCAN+U (U = 1 eV on Ce)", "before_relaxation": {"source": "a measured one from the Crystallography Open Database", "space_group": "P6_3/m", "cell": {"a": 9.201, "c": 5.808}, "sites": [["Ce", "6h", 0.0509, 0.3862, 0.25], ["B", "4f", "1/3", "2/3", 0.5143], ["O", "12i", 0.1708, 0.6349, 0.0018], ["Cl", "6h", 0.2396, 0.203, 0.25]]}}, "notes_on_the_results": {"notes": ["The lowest orders that were compared lie within 1 meV per magnetic atom of each other, so in this method the crystal would order only below about 10 K, if at all, unless other pairs of spins couple more strongly.", "Through its 6 O and 4 Cl, Ce shares faces with 4 Ce, edges with 4 Ce and 2 B, and corners with 4 Ce and 2 B. Through its 3 O, B shares edges with 3 Ce, and corners with 3 Ce.", "The formation energy is relative to Ce's fitted energy, α-rhombohedral B, O₂'s fitted energy and Cl₂'s fitted energy.", "The magnetic order is undecided, since the lowest states are too close to rank with confidence.", "Occupations of the f shells' natural orbitals, out of 1 for each spin, with U = 1 eV on Ce: Ce, majority 1.00, 0.03, 0.02 × 2, 0.01 × 3 and minority 0.02 × 2, 0.01 × 5.", "The electrons with a U may settle in several states, and this is the lowest that a search found in this cell. The orbitals with a U have less symmetry than the starting structure, and the atoms were free to follow. The moment on Ce is the spin alone, without the orbital moment, which opposes the spin and is usually larger.", "The band gap is direct, at a point near k = (0.33, 0.13, 0). Both edges of the gap belong to the majority spin. The valence bands are as high at K, to within 0.01 eV. The conduction bands are as low at M, to within 0.01 eV. Here k is in the reciprocal axes of the conventional cell."]}, "run_times": {"relaxation_and_ground_state": ["r²SCAN+U single point, 6 runs (28 atoms): from 45 s (36 k-points, light settings) to 2.4 min (36 k-points, spin-polarised) on 4 vCPUs (AMD EPYC), summing to 9.1 min.", "r²SCAN+U single point, 13 runs (spin-polarised, light settings): from 34 s (28 atoms, 36 k-points) to 2.6 min (56 atoms, 32 k-points) on 16 vCPUs (AMD EPYC), summing to 18 min.", "r²SCAN+U search for the lowest filling of the orbitals, 2 runs (28 atoms, 12 k-points, spin-polarised, light settings): 73 s to 4.5 min each on 4 vCPUs (AMD EPYC).", "r²SCAN+U relaxation, 7 runs (28 atoms, spin-polarised): from 3.5 min (36 k-points, 4 steps) to 13 min (112 k-points, 2 steps) on 16 vCPUs (AMD EPYC), summing to 63 min.", "r²SCAN+U single point with band energies, 2 runs (28 atoms, 112 k-points, spin-polarised): 2.2 min (bands at 40 k-points) and 3.0 min (bands at 54 k-points) on 16 vCPUs (AMD EPYC).", "Together these used 24 vCPU-hours."]}}